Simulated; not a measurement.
{"formula": "Tl2SeO4", "space_group": "Pnma", "property": "the elastic constants, and the bulk, shear and Young's moduli", "method": {"name": "small strains, starting from the crystal as relaxed in optB86b-vdW", "program": "VASP 6.6.1", "run_in": "optB86b-vdW", "as_run": ["VASP strained the relaxed crystal, in optB86b-vdW."], "in_general": "The cell is strained slightly along each independent direction, its atoms are relaxed, and the elastic constants are read from the stresses, in the ground state's own method and magnetic order. The moduli are Hill's means for a dense polycrystal at 0 K. They say how a perfect crystal gives at first, and nothing of when it yields or breaks. Our DFT code, VASP or ABINIT gives the forces and stresses, and our own scripts fit the constants to them. Outside our DFT code they also relax the atoms, and they correct VASP's stress for its cutoff."}, "notes": ["VASP strained the relaxed crystal, in optB86b-vdW."], "caution": "Some of these results are doubtful; see the notes after them.", "values": {"bulk_modulus_in_GPa": null, "shear_modulus_in_GPa": null, "Young's_modulus_in_GPa": null}, "structure": {"cell": {"a": 7.958, "b": 5.988, "c": 10.975}, "sites": [["Tl", "4c", 0.0114, 0.25, 0.2093], ["Tl", "4c", 0.3327, 0.25, 0.9167], ["Se", "4c", 0.2823, 0.25, 0.5741], ["O", "4c", 0.2186, 0.25, 0.4276], ["O", "4c", 0.492, 0.25, 0.5841], ["O", "8d", 0.2034, 0.0194, 0.6401]], "relaxed_in": "optB86b-vdW", "starting_structure": "a measured one from the Crystallography Open Database"}, "notes_on_the_results": {"notes": ["Stiffness: a strain of about 1% moves atoms by up to 0.20 Å, too far for the stresses to be taken as linear in it, so there are no reliable elastic constants. The crystal is very soft along that motion, or unstable. Atoms of the site O2 move furthest, one of them roughly along [101], under the strain ε₂ = −1%, ε₅ = +1.5% (x along a and y in the plane of a and b).", "A linear fit to the stresses all the same gives, in GPa, C₁₁ = 47.8, C₁₂ = 27.3, C₁₃ = 15.9, C₂₂ = 33.6, C₂₃ = 28.8, C₃₃ = 33.4, C₄₄ = 6.3, C₅₅ = 10.3, C₆₆ = 10.6 (atoms relaxed under strains of about 1%, x along a and y in the plane of a and b). Hill's mean of those gives a bulk modulus of 27.9 GPa and a shear modulus of 6.2 GPa. These numbers may be far off, and don't count as results."]}, "run_times": {"this_calculation": ["The learned potential PET-OMat, finite-difference Hessian to precondition DFT's relaxation, 6 runs (28 atoms): 15 to 17 s each on 4 vCPUs (AMD EPYC), summing to 97 s.", "VASP, optB86b-vdW relaxation in a fixed cell for the elastic constants, 6 runs (28 atoms, 36 k-points): from 7.8 min (3 steps) to 42 min (11 steps) on 32 vCPUs, summing to 2.3 h.", "Together these used 73 vCPU-hours."]}}